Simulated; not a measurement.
{"formula": "RbGeB3O7", "space_group": "Pna2_1", "property": "second-order optical susceptibility", "method": {"name": "r²SCAN perturbation theory to third order, for the electrons at low frequency with the ions held", "program": "The DFT code, with our own scripts for the figures over directions", "known_error": "In our tests on 17 crystals with gaps over 1.5 eV in r²SCAN, a main entry was typically 15% from the one measured with infrared light and at worst 3 times it, in NaNO₂, and small entries were far rougher."}, "notes": ["The response has local fields but no excitons, and keeps r²SCAN's own gap, which is about 5.5 eV on its k-mesh, though a mesh can miss the band edges.", "d is half of χ⁽²⁾, in Voigt's notation with x, y and z along a, b and c. Symmetry, and Kleinman's at low frequency, gives the entries that aren't listed, and all change sign in the inverted crystal.", "A powder's d is Kurtz and Perry's root mean square over orientations, which ignores phase matching. The largest d is a size, without its sign.", "Miller's ratio is the powder's d over the cube of the mean linear susceptibility.", "The remaining notes are on the crystal's structure and ground state.", "The gap in r²SCAN is typically 20 to 30% too narrow, by our tests."], "structure": {"cell": {"a": 9.402, "b": 9.477, "c": 6.974}, "sites": [["Rb", "4a", 0.0166, 0.1729, 0], ["Ge", "4a", 0.241, 0.6007, 0.0175], ["B", "4a", 0.026, 0.2756, 0.5524], ["B", "4a", 0.1506, 0.4254, 0.3113], ["B", "4a", 0.1763, 0.4829, 0.6427], ["O", "4a", 0.0616, 0.3187, 0.3554], ["O", "4a", 0.0861, 0.1353, 0.5916], ["O", "4a", 0.0846, 0.3799, 0.6922], ["O", "4a", 0.1273, 0.7374, 0.0771], ["O", "4a", 0.1916, 0.4385, 0.1229], ["O", "4a", 0.2037, 0.5151, 0.4503], ["O", "4a", 0.2511, 0.0669, 0.2691]], "relaxed_in": "r²SCAN", "starting_structure": "a measured one from the Crystallography Open Database"}, "values": {"powder_d_pm_per_V": 0.62, "largest_d_with_pump_and_harmonic_polarised_alike_pm_per_V": 1.19, "light_polarised_for_that_d": "along c", "d_pm_per_V": {"d33": -1.19, "d32": 0.69, "d31": 0.37}, "refractive_indices_for_light_polarised": {"along a": 1.556, "along b": 1.563, "along c": 1.593}, "miller_ratio_pm_per_V": 0.197}, "ground_state": {"method": "r²SCAN", "program": "dft", "energy_above_hull_meV_per_atom": 0, "magnetic_order": "none"}, "run_times": {"this_property": ["r²SCAN DFPT Raman tensors and χ⁽²⁾ with their ground state (48 atoms, 12 k-points, further k-points of its own for the field's response): 5.1 min on 16 vCPUs (Intel Xeon)."]}}